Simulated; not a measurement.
{"property": "hyperfine couplings of a paramagnetic defect, as ESR and ENDOR would see them", "host": "rutile SnO₂", "formula": "SnO2", "defect": "Si on a site of Sn", "symbol": "Si_Sn", "charge": 1, "spin_S": "1/2", "method": "Every coupling is calculated by DFT, and not measured, in the plane-wave PAW program VASP 6.6.1 (a patched build), with the tensors as in Szász, Hornos, Marsman and Gali (Phys. Rev. B 88, 075202). Each is under its method's name: the screened hybrid HSE06; DD-PBE0, an unscreened hybrid with a share of 1/ε∞ = 0.243 of exact exchange (with ε∞ from r²SCAN in our DFT code); the meta-GGA r²SCAN; or the GGA PBEsol. With less exact exchange a trapped carrier tends to spread further. The cell has 120 sites, on r²SCAN's lattice from our DFT code, with the Γ point alone, a cutoff of 400 eV and the PAW files O, Si_GW and Sn_d_GW. The starting structure and the spin came from an earlier search over sites, shapes and spins, in r²SCAN and HSE06 in our DFT code. HSE06 relaxed it at that spin, aiming at forces under 0.05 eV/Å. Each method was then made self-consistent at that one structure and spin, from HSE06's orbitals. The contact term includes VASP's perturbative term for the core's polarisation at O, which VASP finds with a GGA's potential in every method. It leaves out the frozen core's polarisation at Si and Sn. The calculation is scalar-relativistic, with no spin–orbit coupling, and so has no g shift and no orbital term. It has no vibrations either. Nuclear spins, moments and abundances are from EasySpin's table, after Stone (IAEA INDC(NDS)-0658 and 0650).", "lab_check": "For nuclei other than transition-metal guests' own, the method passed its check against 73 measured couplings of 45 centres: HSE06's median error in a coupling's size was 7%, with 65 within 30%. DD-PBE0's was 7%, r²SCAN's 10% and PBEsol's 19%. HSE06's median error in 16 measured quadrupole couplings' sizes was 8%, and 58 of 71 centres had the point group of their source's model. Signs weren't checked, and many of the measured values were read from abstracts or from others' tables. Another 8 measured centres have no finished calculation.", "known_error": "In tests in HSE06 on a few centres, the largest coupling of the atom with the most spin changed by up to 7% in a cell twice as large (5 centres, in SiC, AlN, Si₃N₄ and HfO₂), by up to 3% with a higher cutoff and finer grids (9 centres), and by under 1% when relaxed further (10). In the first two of those tests, weaker couplings changed by up to 11% and 6%. All of those were at the Γ point. For five more centres in smaller cells of InGaZnO₄, In₂O₃ and ZnO, three of them at a mean-value point, the higher cutoff and finer grids changed none by over 4%. In narrower gaps the spin reaches further, and the errors are larger: for Se⁺ in Si, in PBEsol, 512 sites on a mesh changed the nearest Si's coupling by about 20%, and a weaker one by over a factor of two. Each PAW file was tested on a few small radicals or free ions, against all-electron X2C in PySCF in the same functional, with the coupling's operator by our own code. Each isotope below has VASP's error in a for the worst test with s-like spin, and for the worst with pure p or d spin, whose a comes from polarisation alone, where there was such a test. Those errors are percentages of the all-electron HSE06 value, and a positive one lies on the side away from zero. With p or d spin, much of r²SCAN's and PBEsol's difference from HSE06 in a is this error in the core's treatment, so b and the atoms' spins compare the functionals more fairly. The field gradients weren't tested in that way. Quadrupole couplings of B, Zn, Ga, Ge and In may be somewhat off. Searching 61 defects again, with three times the random moves, found a lower state at 7 of their 183 stable charges (4%).", "definitions": "Couplings are for H = S·A·I, with the state's whole spin S, and include the sign of the isotope's magnetic moment. The isotropic part a is the contact term. The axial part b is half of the dipolar principal value of largest size, so an axial tensor has a + 2b along its axis and a − b across it. At g = 2, 28.0 MHz splits a line by 1 mT. Vzz is the electric field gradient's principal value of largest size, and η is |Vxx − Vyy|/|Vzz|. In the methods other than HSE06, b and Vzz are from the principal values whose axes lie nearest to HSE06's. An atom's spin is the net spin, in electrons, of all the space that is nearer to it than to any other atom, so a vacancy's is shared among its neighbours. The parts by angular momentum are those within its PAW sphere, which misses much of a diffuse orbital and can take in some of a neighbour's. Places are in Å from the defect's middle. They and the axes are in the Cartesian frame of the primitive cell below. A small v is a vacancy.", "structure_in_HSE06": {"in_words": "One Si lies on a 6-fold site of Sn, with 6 O at 1.74 to 2.13 Å.", "atoms_as_element_x_y_z_spin": ["Si 0.00 0.00 0.00 -0.01", "O -1.23 -1.22 0.00 0.00", "O -0.70 0.99 1.36 0.02", "O -0.70 0.99 -1.36 0.02", "O 0.99 -0.70 -1.36 0.02", "O 0.99 -0.70 1.36 0.02", "O 1.51 1.50 0.00 0.89"]}, "spin_on_all_atoms_by_element": {"HSE06": {"O": 1.02, "Si": -0.01, "Sn": -0.02}, "DD-PBE0": {"O": 1.02, "Si": -0.01, "Sn": -0.02}, "r²SCAN": {"O": 1.03, "Si": -0.01, "Sn": -0.02}, "PBEsol": {"O": 1.03, "Si": -0.01, "Sn": -0.03}}, "isotopes": {"²⁹Si": {"I": "1/2", "γ/2π_MHz/T": -8.465, "natural_abundance_percent": 4.6832, "tests_on_radicals": {"with s-like spin": {"all_electron_a_in_HSE06_MHz": -416, "VASP's_error_percent": {"HSE06": 1, "r²SCAN": -5, "PBEsol": 2}}, "with pure p spin": {"all_electron_a_in_HSE06_MHz": -145, "VASP's_error_percent": {"HSE06": 3, "r²SCAN": -15, "PBEsol": 8}}, "VASP's_error_in_b_in_HSE06_percent": -1}}, "¹⁷O": {"I": "5/2", "γ/2π_MHz/T": -5.774, "Q_barn": -0.0256, "natural_abundance_percent": 0.038, "tests_on_radicals": {"with s-like spin": {"all_electron_a_in_HSE06_MHz": -275, "VASP's_error_percent": {"HSE06": 3, "r²SCAN": 15, "PBEsol": 6}}, "with pure p spin": {"all_electron_a_in_HSE06_MHz": -58.8, "VASP's_error_percent": {"HSE06": 5, "r²SCAN": 69, "PBEsol": 19}}, "VASP's_error_in_b_in_HSE06_percent": 2}}, "¹¹⁹Sn": {"I": "1/2", "γ/2π_MHz/T": -15.966, "natural_abundance_percent": 8.59, "tests_on_radicals": {"with s-like spin": {"all_electron_a_in_HSE06_MHz": -4108, "VASP's_error_percent": {"HSE06": -2, "r²SCAN": -3, "PBEsol": 4}}, "with pure p spin": {"all_electron_a_in_HSE06_MHz": -1134, "VASP's_error_percent": {"HSE06": -9, "r²SCAN": -22, "PBEsol": 8}}, "VASP's_error_in_b_in_HSE06_percent": 0}}}, "about_the_shells": "No symmetry was imposed on the runs. The approximate point group has those of the crystal's operations that keep the nearby atoms within 0.07 Å (0.2 Å in a flexible network, if its bonds match), and the main spins and their couplings within 15%, in HSE06 or on a mesh if one was run. Spins and tensors are averaged over it, since the supercell and its k-point often have less symmetry than the defect. Where they split like nuclei by more than that, the group found is too low. A shell is the nuclei of one element that lie about as far from the defect's middle and whose principal values match within about 5% of the largest, by symmetry or by chance. Its values are their mean, and its place, neighbours and axis are those of one of them. Only the defect's own atoms, those with the most spin and the most strongly coupled are given, and none that lies nearly as close to the defect's image in the next cell. The values are for one frozen structure, whose spin can be gathered on fewer atoms than ESR finds. A real centre that hops or tunnels between like distortions shows their average, and one on another of the host's sites may differ.", "approximate_point_group": "C2v", "shells": [{"nucleus": "²⁹Si", "count": 1, "role": "the defect's own", "place_Å": "0.00 0.00 0.00", "from_the_nearest_atom_with_the_most_spin_Å": 2.13, "neighbours": "5 O at 1.74 to 1.82 Å", "spin_on_each_atom": {"HSE06": -0.009, "DD-PBE0": -0.009, "r²SCAN": -0.011, "PBEsol": -0.008}, "spin_in_its_sphere_in_HSE06": {"s": -0.001, "p": -0.003, "d": -0.002}, "isotropic_a_MHz": {"HSE06": 9.57, "DD-PBE0": 9.57, "r²SCAN": 12.1, "PBEsol": 12.5}, "axial_b_MHz": {"HSE06": -0.38, "DD-PBE0": -0.38, "r²SCAN": -0.14, "PBEsol": -0.07}, "principal_values_in_HSE06_MHz": [9.96, 9.93, 8.82], "axis_of_b_in_HSE06": "0.71 0.71 0.00"}, {"nucleus": "¹⁷O", "count": 1, "role": "the one with the most spin in HSE06", "place_Å": "1.51 1.50 0.00", "neighbours": "1 Si at 2.13 Å and 2 Sn at 2.24 Å", "spin_on_each_atom": {"HSE06": 0.886, "DD-PBE0": 0.883, "r²SCAN": 0.719, "PBEsol": 0.492}, "spin_in_its_sphere_in_HSE06": {"s": 0.013, "p": 0.709}, "isotropic_a_MHz": {"HSE06": -53.2, "DD-PBE0": -52.6, "r²SCAN": -86.4, "PBEsol": -19.0}, "core's_part_of_a_in_HSE06_MHz": 113, "axial_b_MHz": {"HSE06": -130, "DD-PBE0": -130, "r²SCAN": -107, "PBEsol": -70.6}, "principal_values_in_HSE06_MHz": [-313, 76.7, 76.3], "axis_of_b_in_HSE06": "0.71 -0.71 0.00", "quadrupole_coupling_eQVzz/h_MHz": {"HSE06": -12.5, "DD-PBE0": -12.5, "r²SCAN": -8.82, "PBEsol": -3.11}, "η_in_HSE06": 0.17}, {"nucleus": "¹¹⁹Sn", "count": 2, "place_Å": "2.59 2.57 1.64", "from_the_nearest_atom_with_the_most_spin_Å": 2.24, "neighbours": "6 O at 2.03 to 2.24 Å", "spin_on_each_atom": {"HSE06": -0.006, "DD-PBE0": -0.006, "r²SCAN": -0.007, "PBEsol": -0.005}, "spin_in_its_sphere_in_HSE06": {"s": -0.003, "p": -0.006, "d": -0.002, "f": 0.001}, "isotropic_a_MHz": {"HSE06": 100, "DD-PBE0": 101, "r²SCAN": 111, "PBEsol": 131}, "axial_b_MHz": {"HSE06": 6.11, "DD-PBE0": 6.04, "r²SCAN": 5.89, "PBEsol": 4.33}, "principal_values_in_HSE06_MHz": [113, 96.5, 92.0], "axis_of_b_in_HSE06": "0.54 0.54 0.65"}, {"nucleus": "¹¹⁹Sn", "count": 2, "place_Å": "0.17 0.16 3.11", "from_the_nearest_atom_with_the_most_spin_Å": 3.64, "neighbours": "6 O at 2.05 to 2.12 Å", "spin_on_each_atom": {"HSE06": -0.001, "DD-PBE0": -0.001, "r²SCAN": -0.001, "PBEsol": -0.001}, "spin_in_its_sphere_in_HSE06": {"p": -0.001}, "isotropic_a_MHz": {"HSE06": 15.8, "DD-PBE0": 15.8, "r²SCAN": 28.8, "PBEsol": 33.1}, "axial_b_MHz": {"HSE06": -0.51, "DD-PBE0": -0.51, "r²SCAN": -0.52, "PBEsol": -0.4}, "principal_values_in_HSE06_MHz": [16.4, 16.3, 14.8], "axis_of_b_in_HSE06": "-0.50 -0.50 0.70"}, {"nucleus": "¹⁷O", "count": 4, "place_Å": "0.99 -0.70 1.36", "from_the_nearest_atom_with_the_most_spin_Å": 2.64, "neighbours": "1 Si at 1.82 Å and 2 Sn at 2.12 to 2.14 Å", "spin_on_each_atom": {"HSE06": 0.025, "DD-PBE0": 0.025, "r²SCAN": 0.046, "PBEsol": 0.054}, "spin_in_its_sphere_in_HSE06": {"s": 0.001, "p": 0.023}, "isotropic_a_MHz": {"HSE06": -2.71, "DD-PBE0": -2.7, "r²SCAN": -5.22, "PBEsol": -2.13}, "core's_part_of_a_in_HSE06_MHz": 3.82, "axial_b_MHz": {"HSE06": -4.84, "DD-PBE0": -4.9, "r²SCAN": -8.11, "PBEsol": -8.77}, "principal_values_in_HSE06_MHz": [-12.4, 2.18, 2.07], "axis_of_b_in_HSE06": "0.54 0.77 -0.34", "quadrupole_coupling_eQVzz/h_MHz": {"HSE06": 6.17, "DD-PBE0": 6.15, "r²SCAN": 5.52, "PBEsol": 5.48}, "η_in_HSE06": 0.47}, {"nucleus": "¹¹⁹Sn", "count": 4, "place_Å": "0.17 4.91 3.20", "from_the_nearest_atom_with_the_most_spin_Å": 4.87, "neighbours": "6 O at 2.06 to 2.09 Å", "spin_on_each_atom": {"HSE06": 0.0, "DD-PBE0": 0.0, "r²SCAN": 0.0, "PBEsol": 0.0}, "isotropic_a_MHz": {"HSE06": 10.2, "DD-PBE0": 10.1, "r²SCAN": 16.6, "PBEsol": 17.5}, "axial_b_MHz": {"HSE06": -0.57, "DD-PBE0": -0.58, "r²SCAN": -0.44, "PBEsol": -0.26}, "principal_values_in_HSE06_MHz": [10.8, 10.7, 9.05], "axis_of_b_in_HSE06": "-0.43 0.61 0.67"}, {"nucleus": "¹¹⁹Sn", "count": 1, "place_Å": "4.93 4.94 0.00", "from_the_nearest_atom_with_the_most_spin_Å": 4.85, "neighbours": "6 O at 2.06 to 2.11 Å", "spin_on_each_atom": {"HSE06": 0.0, "DD-PBE0": 0.0, "r²SCAN": -0.001, "PBEsol": -0.001}, "isotropic_a_MHz": {"HSE06": 8.08, "DD-PBE0": 8.03, "r²SCAN": 12.3, "PBEsol": 18.6}, "axial_b_MHz": {"HSE06": 0.36, "DD-PBE0": 0.36, "r²SCAN": 0.4, "PBEsol": 0.37}, "principal_values_in_HSE06_MHz": [8.79, 7.73, 7.71], "axis_of_b_in_HSE06": "0.71 0.71 0.00"}, {"nucleus": "¹¹⁹Sn", "count": 4, "place_Å": "2.51 -2.19 1.57", "from_the_nearest_atom_with_the_most_spin_Å": 4.13, "neighbours": "6 O at 2.05 to 2.14 Å", "spin_on_each_atom": {"HSE06": 0.0, "DD-PBE0": 0.0, "r²SCAN": -0.001, "PBEsol": -0.001}, "isotropic_a_MHz": {"HSE06": 7.44, "DD-PBE0": 7.51, "r²SCAN": 15.5, "PBEsol": 19.7}, "axial_b_MHz": {"HSE06": -0.4, "DD-PBE0": -0.4, "r²SCAN": -0.46, "PBEsol": -0.38}, "principal_values_in_HSE06_MHz": [8.1, 7.57, 6.64], "axis_of_b_in_HSE06": "0.14 0.84 -0.53"}], "agreement_between_methods": {"about": "Each is against HSE06. The overlap is 1 − Σ|s − s′|/Σ(|s| + |s′|) over all atoms, and is 1 where their spins are the same. The counts and the mean are over the shells above that have a principal value of 5 MHz or more in HSE06, and the mean is of the changes' sizes, in the principal value whose axis lies nearest to that of HSE06's largest. DD-PBE0 has nearly HSE06's share of exact exchange in this host, so their agreement is little test.", "DD-PBE0": {"overlap_of_the_atoms'_spins": 1.0, "shells_with_the_same_sign_of_a": "8 of 8", "same_strongest_shell": true, "mean_change_in_the_largest_principal_value_percent": 0}, "r²SCAN": {"overlap_of_the_atoms'_spins": 0.83, "shells_with_the_same_sign_of_a": "8 of 8", "same_strongest_shell": true, "mean_change_in_the_largest_principal_value_percent": 50}, "PBEsol": {"overlap_of_the_atoms'_spins": 0.62, "shells_with_the_same_sign_of_a": "8 of 8", "same_strongest_shell": true, "mean_change_in_the_largest_principal_value_percent": 75}}, "host_crystal": {"space_group": "P4_2/mnm", "primitive_cell_Å": ["0.0000 0.0000 3.2007", "4.7596 0.0000 0.0000", "0.0000 4.7596 0.0000"], "supercell_matrix": [[-2, 2, -1], [2, -1, -2], [-2, -2, 1]], "nearest_image_Å": 12.4}, "run_times": ["a rough start in PBEsol or PBEsol+U, an HSE06 relaxation, and the couplings in HSE06 and then in the three other methods, in VASP (120 atoms): 4,471 s on 16 vCPUs (AMD EPYC)."]}